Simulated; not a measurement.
{"material": "amorphous Be₀.₈Sr₀.₂O₁ on 4H-SiC", "family": "amorphous insulators on GaN and silicon carbide", "design": {"channel": "4H-SiC", "host": "Be", "guest": "Sr", "share": 0.2, "nitrogen": 0}, "what": "band alignment of amorphous Be₀.₈Sr₀.₂O₁ on 4H-SiC(0001)", "method": "The line-up is the mean of 10 stacks in r²SCAN, and the insulator's edges are the median of 6 vibrating cells in dielectric-dependent PBE0. All were quenched with the learned potential PET-MAD. The channel's edges are HSE06's, with spin–orbit coupling. The code is our DFT code, but for the channel's lattice and spin–orbit shift and the permittivity, which are VASP's. The interfaces are abrupt, with no interlayer. A stack has a gap if r²SCAN gives it over 0.3 eV at its one k-point. The others are averaged in, and the barriers are unsound if they are the majority. The optical permittivity is from r²SCAN in VASP.", "check_against_measurements": {"summary": "Barriers for holes were compared with 18 photoemission values from three groups, mostly of simple oxides on GaN. A change of insulator within one group's values was 0.63 eV off, against 1.03 eV for predicting no change, but among the metal oxides alone it was hardly better than predicting no change. Barriers for electrons failed the same check (1.6 eV off, no better than no change), and oxynitrides, the interface's own dipole and the other properties are unchecked.", "properties": {"barrier for holes": {"bar": "missed, with an error in a change of 0.63 eV, where 0.5 was allowed and predicting no change gives 1.03", "least_change_taken_as_resolved": "0.65 eV"}}, "failed": {"barrier for electrons": "an error in a change of 1.63 eV, against a bar of 0.50 and 1.60 for predicting no change"}}, "known_limit": "Against 12 measured cases on GaN and SiC, ten of this method's conduction edges were within about 0.8 eV, as often high as low. MgO's was about 3 eV too low, and that of an oxide of Al and Ti 1.5 eV too high. So a change in the barrier for electrons between insulators was no better than predicting none.", "caveats": ["By our own rule, a cell is partly crystallised if its cations' strongest Bragg peak is over half a perfect crystal's. Glassy ones have 0.15 to 0.4 of it, and some lie between.", "The hybrid's gaps of these glasses can miss those of real films by about 2 eV either way. Silica's is 9.9 eV against a measured 8.9 (Afanas'ev and Stesmans, 2000), and MgO's barriers on GaN are 2.3 eV for holes and 0.1 for electrons, against a measured 1.2 and 2.8 (Supardan and colleagues, 2019)."], "percent_of_stacks_with_a_gap": 100.0, "channel_gap_ev": 3.137, "values": {"electron_barrier_ev": 1.294, "hole_barrier_ev": 2.754, "insulator_gap_ev": 7.185, "density_g_cm3": 3.185, "optical_permittivity": 2.807}, "standard_errors_of_sampling": {"electron_barrier_ev": 0.156, "hole_barrier_ev": 0.153, "insulator_gap_ev": 0.066, "density_g_cm3": 0.033, "optical_permittivity": 0.022}, "partly_crystallised_but_counted_with_the_rest": {"stacks": "0 of 10", "cells_of_the_glass": "0 of 6"}, "definitions": "The barrier for holes is the channel's valence edge less the insulator's, and that for electrons is the insulator's conduction edge less the channel's. By our own rule, the glass's valence edge passes over one filled level for every 20 anions, which in oxides usually puts it 0.2 to 0.7 eV under the highest, and with nitrogen can put it further. Its conduction edge passes over up to as many empty levels that are spread over fewer than ten atoms.", "run_times": ["r²SCAN and HSE06 on the channel's crystal in our DFT code (8 atoms): 8 s on 16 vCPUs (Intel Xeon).", "melt, quench and vibrations of the glass with PET-MAD, 6 runs (140 atoms): 1,829 to 1,855 s each on 4 vCPUs (Intel Xeon).", "r²SCAN relaxation of the glass in our DFT code, 6 runs (140 atoms): 88 to 543 s each on 16 vCPUs (AMD EPYC, Intel Xeon).", "levels of the glass in our DFT code, once with HSE06 and twice with dielectric-dependent PBE0, 6 runs (140 atoms): 239 to 446 s each on 16 vCPUs (AMD EPYC, Intel Xeon).", "melt and quench of the insulator on the channel with PET-MAD, 10 runs (310 atoms): 665 to 1,106 s each on 16 vCPUs (AMD EPYC, Intel Xeon).", "r²SCAN relaxation of the stack in our DFT code, 10 runs (406 atoms): 193 to 436 s each on 16 vCPUs (AMD EPYC, Intel Xeon)."]}